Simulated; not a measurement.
{"formula": "Na2Cr2PuS6", "space_group": "C2/m", "property": "relaxed structure and formation energy", "method": {"name": "r²SCAN", "program": "dft", "known_error": "On compounds of Pa to Cm in our tests, with or without rVV10, it missed over 50 measured formation enthalpies by 0.07 to 0.08 eV per atom and 147 volumes by 2.2% on average."}, "notes": ["A learned potential took the relaxation's first steps, and DFT finished it. No distortion of lower symmetry was looked for, except any that an order of spins or orbitals brings, so the crystal may be unstable against one.", "The values with spin–orbit coupling rest on a further run, with no atom moved and the spins started along c. All the others leave it out. With Pa to Cm we haven't tested the coupling's effect on the formation energy against measurement, and it can differ much between functionals and between programs.", "The hull is built from a list of measured and predicted phases of these elements, in the same method. Most of those were relaxed by a learned potential and then loosely by DFT, which in a few left the potential's cell as it was.", "In our tests the cohesive energies of 22 transition metals missed by 0.4 eV per atom on average, and a compound carries its elements' errors in proportion.", "In our tests the cohesive energies of Th to Cm missed by up to 1 eV per atom.", "The density takes Pu's mass number as 244.", "A label such as S1 counts that element's sites, in the structure's order.", "Our list of phases has no other structure of this formula, so none was compared.", "A partly filled 5f shell has several states in r²SCAN, and a calculation can end in one that is up to 0.1 eV per atom above the lowest, with another gap and another ranking of the magnetic orders.", "The moments on plutonium are the spins alone, without the orbital moment, which opposes the spin and is usually as large or larger. The real moments on plutonium, and their order, may be quite different, or they may vanish. With five 5f electrons plutonium's real moment is about 1 μB at most, and with six it is zero, so a larger spin here doesn't mean a larger real moment.", "Plutonium has no stable isotope, so this crystal is radioactive.", "r²SCAN can choose the wrong magnetic order, or give one to a crystal that really has none."], "caution": "Some of these results are doubtful; see the notes after them.", "structure": {"cell": {"a": 6.224, "b": 10.97, "c": 7.038, "beta": 106.71}, "sites": [["Na", "4g", 0, 0.1612, 0], ["Cr", "4h", 0, 0.3334, 0.5], ["Pu", "2c", 0, 0, 0.5], ["S", "4i", 0.2955, 0, 0.2908], ["S", "8j", 0.2454, 0.1822, 0.7065]], "relaxed_in": "r²SCAN", "before_relaxation": {"source": "a calculated one from the Alexandria database", "space_group": "C2/m", "cell": {"a": 6.223, "b": 10.967, "c": 7.073, "beta": 106.56}, "sites": [["Na", "4g", 0, 0.1612, 0], ["Cr", "4h", 0, 0.3334, 0.5], ["Pu", "2c", 0, 0, 0.5], ["S", "4i", 0.2984, 0, 0.2946], ["S", "8j", 0.2447, 0.1827, 0.7029]]}}, "values": {"formation_energy_eV_per_atom": -1.408, "energy_above_hull_meV_per_atom": 15, "cohesive_energy_eV_per_atom": 4.14, "band_gap_eV": 0.73, "gap_is_direct": false, "least_direct_gap_eV": 0.83, "density_g_per_cm3": 4.23, "volume_Å3_per_atom": 20.92, "magnetic_order": "ferromagnetic", "kind_of_order_is_decided_in_this_method": false, "net_moment_μB_per_formula_unit": 10.0, "formation_energy_with_spin_orbit_eV_per_atom": -1.418, "band_gap_with_spin_orbit_eV": 0.81, "dimensions_of_bonding": 3, "is_polar": false, "nearest_neighbours_Å": {"Cr–S": 2.43, "Pu–S": 2.67, "Na–S": 2.8}, "neighbours": {"Na": "6 S (2 at 2.80, 2 at 2.91 and 2 at 2.92 Å) [NaS₆ octahedron, angles 74 to 105°]", "Cr": "6 S (2 at 2.43, 2 at 2.44 and 2 at 2.46 Å) [CrS₆ octahedron, angles 84 to 95°]", "Pu": "6 S (2 at 2.67 and 4 at 2.68 Å) [PuS₆ octahedron, angles 83 to 97°]", "S1": "2 Cr at 2.46 Å, 1 Pu at 2.67 Å and 2 Na at 2.92 Å", "S2": "2 Cr at 2.43 and 2.44 Å, 1 Pu at 2.68 Å and 2 Na at 2.80 and 2.91 Å"}, "shortest_distances_of_other_pairs_Å": {"Na–Na": 3.54, "Cr–Pu": 3.61, "Cr–Cr": 3.61, "Na–Pu": 3.94, "Na–Cr": 3.97}, "lowest_mixture_of_other_formulas": [{"formula": "NaCrS2", "space_group": "R-3m", "share_of_atoms": 0.727, "formation_energy_eV_per_atom": -1.269, "structure_is_from": "the Materials Project"}, {"formula": "Pu3S5", "space_group": "Pnma", "share_of_atoms": 0.182, "formation_energy_eV_per_atom": -2.052, "structure_is_by_analogy": true}, {"formula": "PuS3", "space_group": "P2_1/m", "share_of_atoms": 0.091, "formation_energy_eV_per_atom": -1.395, "structure_is_by_analogy": true}], "energy_above_that_mixture_meV_per_atom": 15}, "notes_on_the_results": {"notes": ["Through its 6 S, Na shares edges with 3 Na, 4 Cr and 2 Pu, and corners with 4 Cr and 2 Pu. Through its 6 S, Cr shares edges with 4 Na, 3 Cr and 3 Pu, and corners with 4 Na. Through its 6 S, Pu shares edges with 4 Na and 6 Cr, and corners with 4 Na.", "The formation energy is relative to bcc Na, antiferromagnetic bcc Cr, distorted δ-Pu (not its usual form, antiferromagnetic in r²SCAN, unlike the real metal) and orthorhombic S₈.", "The magnetic order is undecided, since the states that were compared may fill their orbitals differently.", "The band gap is indirect, from the zone-boundary point k = (0, 1, 0.5) to a point near k = (0.65, 0, −0.09). Both edges of the gap belong to the majority spin. The least direct gap within one spin lies at the zone-boundary point k = (0.5, 0.5, 0). r²SCAN puts the filled 5f levels of plutonium too high and the empty ones too low, so the real gap may be much wider than r²SCAN's. Here k is in the reciprocal axes of the conventional cell."]}, "run_times": {"relaxation_and_ground_state": ["The learned potential PET-OMat, first guess at the structure, which DFT may not use (11 atoms): 8 s on 4 vCPUs (Intel Xeon).", "r²SCAN single point, 5 runs (11 atoms, spin-polarised): from 55 s to 2.0 min (both of those: 60 k-points, light settings) on 4 vCPUs (Intel Xeon), summing to 7.0 min.", "r²SCAN single point, 19 runs (spin-polarised): from 16 s (22 atoms, 30 k-points, light settings) to 11 min (22 atoms, 90 k-points) on 16 vCPUs, summing to 40 min.", "r²SCAN relaxation, 4 runs (spin-polarised, 6 steps): from 53 s (11 atoms, 100 k-points) to 8.0 min (22 atoms, 48 k-points) on 16 vCPUs, summing to 14 min.", "r²SCAN relaxation (22 atoms, 48 k-points, spin-polarised, 6 steps): 16 min on 32 vCPUs (Intel Xeon).", "r²SCAN single point with band energies, 3 runs (11 atoms, 180 k-points, spin-polarised): from 29 s (bands at 17 k-points) to 1.8 min (bands at 94 k-points) on 16 vCPUs, summing to 2.9 min.", "r²SCAN single point with band energies (11 atoms, 60 k-points, bands at 15 k-points, spin-polarised): 1.9 min on 4 vCPUs (Intel Xeon).", "r²SCAN+SOC single point with band energies (11 atoms, 60 k-points, bands at 15 k-points): 48 s on 16 vCPUs (AMD EPYC).", "Together these used 24 vCPU-hours."]}}